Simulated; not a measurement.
{"formula": "Sr2Cu(PO4)2", "space_group": "C2/m", "property": "refractive index and optical absorption", "method": {"name": "r²SCAN by independent particles, moved to HSE06's gap, without excitons, local fields, phonons or spin–orbit coupling", "program": "dft", "known_error": "We have no test on magnets, and in our tests on 54 other crystals with direct gaps over 1.2 eV, it missed the refractive index measured below the gap by 3% on average."}, "notes": ["The onsets share the error of HSE06's gap. In our tests on nine magnetic oxides of copper, HSE06's gap was always wider than the measured one, by 1.4 eV on average.", "The remaining notes are on the crystal's structure and ground state.", "r²SCAN can choose the wrong magnetic order, or give one to a crystal that really has none."], "caution": "Some of these results are doubtful; see the notes after them.", "values": {"refractive_index_at_long_wavelengths": 1.63, "electronic_permittivity": 2.65, "refractive_index_at_589_nm": 1.65, "refractive_index_at_589_nm_by_polarisation": {"at 11° from c": 1.59, "at 28° from a": 1.66, "along b": 1.69}, "birefringence_at_long_wavelengths": 0.073, "birefringence_at_589_nm": 0.091, "abbe_number": 44, "onset_of_direct_absorption_at_1_per_μm_eV": 4.26, "onset_above_band_gap_eV": 0.06, "onset_of_direct_absorption_at_10_per_μm_eV": 4.26, "direct_absorption_at_589_nm_per_μm": 0, "efficiency_of_an_ideal_solar_cell_0.5_μm_thick_by_direct_absorption_percent": 0.0}, "structure": {"cell": {"a": 11.536, "b": 5.081, "c": 6.579, "beta": 106.51}, "sites": [["Sr", "4i", 0.3286, 0, 0.2837], ["Cu", "2a", 0, 0, 0], ["P", "4i", 0.3576, 0, 0.7913], ["O", "4i", 0.2289, 0, 0.6401], ["O", "4i", 0.451, 0, 0.6695], ["O", "8j", 0.1301, 0.2546, 0.0612]], "relaxed_in": "r²SCAN", "starting_structure": "a calculated one from the Materials Project"}, "ground_state": {"method": "r²SCAN", "program": "dft", "energy_above_hull_meV_per_atom": 0, "magnetic_order": "antiferromagnetic"}, "notes_on_the_results": {"notes": ["Every transition is moved up by 2.31 eV, which makes the least direct gap 4.26 eV, as in HSE06. The band gap in HSE06 is 4.19 eV, and without phonons nothing is absorbed between the two.", "The transition across r²SCAN's least direct gap is weak: its Kane energy 2|p|²/m is 0.18 eV, as a mean over polarisations. No transition at that point up to 3.0 eV higher has a mean Kane energy of 1 eV. But absorption is strong just above that gap, so the transition across the least direct gap doesn't describe the edge.", "Some polarisation reaches 1 per μm at 4.26 eV, but from 4.44 to 4.89 eV none does, and only at 5.21 eV do they all.", "Up to 11 eV, the mean ε₂, smoothed, has peaks of 1.5 at 5.3 eV, 0.55 at 6.5 eV and 0.46 at 7.3 eV.", "The shift exceeds the gap that it corrects, so the strength of the absorption near the edge is uncertain. Where that absorption is strong, the index is uncertain too, even at long wavelengths. In a magnet one shift for all transitions is crude, and those within an ion's own shell, which colour many such crystals, are missing.", "A weaker band lies below the main absorption, and the onset at 1 per μm may be either's.", "The remaining notes are on the crystal's structure and ground state.", "Without a U, the gap in r²SCAN of a compound with moments on an open d shell can be several times too narrow."]}, "run_times": {"this_property": ["HSE06 single point with band energies (26 atoms, 24 k-points, bands at 5 k-points, spin-polarised): 5.5 min on 16 vCPUs (AMD EPYC).", "r²SCAN single point with independent-particle optics, 2 runs (26 atoms, 120 k-points, spin-polarised): 32 s (1 k-point for the optics, 58 empty bands) and 11 min (99 empty bands) on 16 vCPUs (AMD EPYC).", "Together these used 4.7 vCPU-hours."]}}